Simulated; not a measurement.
{"material": "amorphous SiO₂/largely crystalline HfO₂ with an oxide layer of 75% Sn and 25% Ag", "family": "dipole layers between amorphous silica and largely crystalline hafnia", "design": {"dopant": "Sn", "codopant": "Ag", "share": 25}, "added_cations_1e14_per_cm2": {"Ag": 1.81, "Sn": 5.44}, "method": "Learned potentials made this structure. NEP89 quenched the two films, and PET-MAD relaxed them, and then, with every mass set to 25 u, melted the middle of the stack at 5000 K, held it at 3200 K for 4.5 ps, cooled it to 1400 K in 9 ps and then to 100 K, and relaxed it. r²SCAN at 500 eV (PAW, Γ point, dipole correction) then relaxed it for up to 12 steps, towards 0.12 eV/Å. Atoms tagged 0 stayed where the potentials put them, and those tagged 2 moved as one body. The undoped stacks' and crystalline oxides' values were calculated beforehand in the DFT code, with the same PAW files. A threshold shift is the vacuum step of a blank, which is the same stack with a layer of HfO₂, less this stack's.", "check_against_measurements": "This method missed its check: for six elements, differences between mean shifts were 0.32 V off, where 0.25 was allowed and predicting no change gives 0.44. That supports a large change's direction, and not its size. The other quantities are unchecked. No measured shift was compared for Ag. No measured shift was compared for Sn.", "limits": "There is no silicon channel, gate metal or fixed charge, and the layer was put at the interface by hand. The potentials have no explicit long-range electrostatics. PET-MAD's energies favour large dipoles more than r²SCAN's do, so it probably exaggerates differences between layers. The slab's free faces can set its gap. The melt's height is fixed by an assumed volume for each oxide, which the added thickness mostly repeats.", "note": "This is one small glass. Its step scatters from glass to glass by 0.6 to 1.2 V, depending on the layer, so only the mean of many is a prediction. A state's shares are as the DFT code divides it among the atoms, and another division would give other shares.", "zero_of_the_shifts": "The blank only adds HfO₂ to HfO₂, which should shift nothing, yet its vacuum step lies 0.26 ± 0.05 V from that of the stack with no layer, for an unknown cause. So the zero of these shifts is unsure by about that much, and those from the blank were mostly more negative than the measured ones. This layer's mean shift is negative from the blank and positive from the stack with no layer, so the calculation doesn't show which way it moves a threshold.", "threshold_shift_of_all_cells_V": {"mean": -0.268, "standard_error": 0.071, "cells": 116, "mean_from_the_stack_with_no_layer": 0.018}, "r2SCAN": {"vacuum_step_hafnia_less_silica_eV": 0.295, "slab_gap_eV": 2.26, "highest_filled_state_shares": {"O": 0.96, "Si": 0.0, "Hf": 0.03, "Ag": 0.0, "Sn": 0.01}, "lowest_empty_state_shares": {"O": 0.56, "Si": 0.03, "Hf": 0.03, "Ag": 0.02, "Sn": 0.37}, "threshold_shift_V": -0.749, "largest_force_left_eV_per_angstrom": 3.664, "dopants": {"Ag": {"effective_coordination_number": 3.17, "oxygen_bond_angstrom": 2.307, "share_of_its_oxygens_on_Si": 1.0, "share_of_its_oxygens_on_Hf": 0.17}, "Sn": {"effective_coordination_number": 4.92, "oxygen_bond_angstrom": 2.032, "share_of_its_oxygens_on_Si": 0.21, "share_of_its_oxygens_on_Hf": 0.71}}, "Si_O_Si_bridges": 42, "oxygens_on_one_Si": 12, "O_O_bonds": 0}, "structure_from_the_learned_potentials": {"cell_angstrom": [10.5, 10.5, 29.0], "elements": "O O Si Si Si O O O Si O O Si O O Si O Si O Si Si O O O O O Si O Si O O O O Si O Si Si O O Si O O O O Si O O O O O O Si O O Si O O O O O O Si O Si O Si Si O O O Si Si O O O O O O O Hf O O Hf O Hf O Hf Hf O Hf O Hf Hf O O Hf O O O Hf O O O O O O Hf O O Hf O O Hf O O Hf O Hf O Hf O Hf Hf Hf O Hf O Hf O O O Hf O O O O O O O O O Hf O O Hf Ag Sn Sn O O Sn O O O Sn O O O O O Sn O Sn O O Ag", "tags": "111000111001100110111010000111100000001000100111101011110011111010111000221111211121221112211211222122211221112111112111122122111212121122111112111111111111111111111", "positions_angstrom": [[6.103, 8.992, 10.426], [10.264, 1.266, 9.192], [0.973, 6.511, 10.862], [5.177, 0.056, 6.767], [10.236, 8.836, 7.153], [8.065, 0.122, 8.466], [3.424, 3.056, 11.847], [1.644, 0.091, 10.443], [6.664, 1.167, 13.372], [1.141, 4.42, 7.547], [4.697, 5.555, 5.587], [1.886, 3.477, 11.481], [6.723, 1.757, 14.876], [2.021, 5.082, 5.182], [1.091, 3.98, 5.98], [1.703, 7.909, 11.26], [2.438, 9.354, 11.159], [6.965, 6.523, 6.73], [9.349, 10.391, 9.417], [4.887, 4.96, 9.438], [1.083, 6.365, 9.239], [5.476, 10.496, 8.33], [8.187, 6.752, 9.159], [4.266, 1.364, 6.368], [8.49, 2.088, 6.738], [3.159, 6.142, 5.712], [2.283, 10.496, 5.397], [5.045, 10.089, 9.854], [1.633, 5.126, 11.436], [1.702, 2.766, 9.961], [5.206, 6.39, 10.165], [9.384, 10.019, 6.357], [2.674, 8.983, 5.91], [4.204, 9.258, 6.488], [2.622, 1.268, 6.38], [8.585, 3.684, 6.394], [8.774, 4.814, 7.574], [2.877, 6.382, 7.3], [1.421, 1.285, 9.39], [6.706, 0.15, 6.161], [2.934, 7.616, 5.029], [1.292, 8.655, 6.742], [0.201, 0.141, 12.699], [8.154, 0.487, 6.888], [1.854, 2.555, 5.802], [8.948, 10.063, 10.9], [3.273, 4.821, 9.235], [3.674, 9.234, 10.105], [5.381, 3.675, 10.292], [9.471, 7.399, 6.96], [4.848, 2.509, 11.291], [7.084, 4.106, 5.803], [7.276, 6.963, 11.614], [9.14, 10.342, 12.501], [6.021, 10.185, 13.344], [4.906, 7.818, 12.557], [10.009, 3.853, 5.548], [5.543, 4.683, 7.95], [9.831, 6.773, 14.674], [9.908, 6.684, 11.219], [8.425, 6.228, 10.707], [0.123, 4.341, 15.289], [9.352, 5.313, 15.128], [2.164, 1.002, 7.94], [5.792, 7.57, 11.223], [2.068, 5.464, 8.363], [2.828, 9.768, 12.719], [4.806, 1.04, 10.565], [5.877, 2.315, 12.51], [8.352, 6.4, 7.593], [6.032, 5.204, 6.477], [10.206, 9.215, 8.734], [9.408, 3.282, 22.327], [1.902, 10.142, 21.708], [9.951, 1.696, 20.423], [6.518, 2.6, 17.403], [5.803, 5.317, 16.097], [2.278, 5.058, 20.129], [3.344, 8.543, 22.156], [10.051, 0.002, 18.206], [1.536, 1.63, 15.335], [8.557, 9.036, 18.565], [9.986, 8.626, 23.971], [3.84, 9.014, 18.043], [1.932, 1.548, 23.633], [3.113, 1.506, 21.97], [6.095, 7.213, 19.965], [5.018, 5.687, 21.114], [4.423, 9.26, 14.121], [4.162, 3.324, 22.123], [8.719, 1.363, 22.122], [0.63, 0.081, 20.022], [4.044, 3.054, 16.892], [6.843, 4.698, 22.867], [6.035, 10.354, 20.884], [2.022, 1.753, 20.217], [9.798, 6.976, 22.086], [7.245, 7.689, 23.898], [5.97, 6.562, 22.946], [5.081, 6.548, 18.258], [9.913, 10.117, 21.832], [1.537, 3.498, 21.833], [2.013, 8.594, 23.787], [6.895, 2.014, 21.302], [4.725, 8.489, 16.148], [0.659, 6.869, 23.546], [1.756, 6.758, 21.848], [4.543, 3.475, 19.382], [5.826, 3.708, 20.986], [4.073, 0.627, 14.702], [1.925, 4.973, 23.856], [3.402, 1.831, 18.617], [7.699, 8.857, 20.445], [7.483, 8.95, 16.779], [8.845, 8.386, 15.178], [0.384, 5.616, 18.519], [8.752, 5.186, 22.088], [7.54, 0.382, 19.032], [0.754, 3.635, 19.8], [9.264, 1.73, 16.224], [1.539, 6.965, 19.569], [3.056, 5.119, 22.147], [0.544, 3.331, 23.527], [7.027, 7.257, 14.801], [8.415, 8.486, 22.493], [9.928, 1.366, 23.815], [0.884, 9.198, 17.039], [9.572, 4.782, 20.382], [9.809, 8.021, 17.178], [7.412, 10.279, 22.491], [0.412, 2.766, 16.389], [9.949, 5.156, 23.868], [2.189, 10.334, 18.427], [5.429, 8.334, 21.709], [7.438, 6.689, 21.47], [4.485, 1.05, 20.196], [3.974, 6.709, 23.208], [4.34, 10.467, 22.394], [2.351, 9.24, 15.433], [1.599, 2.878, 18.078], [8.902, 5.362, 18.476], [10.371, 9.745, 15.353], [6.932, 4.629, 19.362], [0.72, 10.216, 23.421], [9.409, 3.535, 12.591], [6.348, 5.44, 13.902], [5.444, 4.349, 17.807], [5.492, 9.033, 19.204], [8.264, 4.643, 10.842], [8.287, 1.792, 17.904], [8.547, 5.395, 16.547], [0.192, 8.522, 19.675], [2.214, 7.748, 17.778], [6.258, 7.26, 16.655], [7.676, 7.058, 18.585], [9.519, 3.345, 18.27], [8.197, 1.159, 12.789], [3.179, 8.176, 20.141], [0.874, 2.824, 12.498], [1.432, 0.05, 14.213], [4.454, 0.452, 17.512], [5.152, 1.628, 16.022], [8.276, 4.691, 14.056], [8.618, 9.124, 13.367], [9.257, 3.135, 9.809]]}, "structure_after_r2SCAN": {"cell_angstrom": [10.5, 10.5, 29.0], "elements": "O O Si Si Si O O O Si O O Si O O Si O Si O Si Si O O O O O Si O Si O O O O Si O Si Si O O Si O O O O Si O O O O O O Si O O Si O O O O O O Si O Si O Si Si O O O Si Si O O O O O O O Hf O O Hf O Hf O Hf Hf O Hf O Hf Hf O O Hf O O O Hf O O O O O O Hf O O Hf O O Hf O O Hf O Hf O Hf O Hf Hf Hf O Hf O Hf O O O Hf O O O O O O O O O Hf O O Hf Ag Sn Sn O O Sn O O O Sn O O O O O Sn O Sn O O Ag", "tags": "111000111001100110111010000111100000001000100111101011110011111010111000221111211121221112211211222122211221112111112111122122111212121122111112111111111111111111111", "positions_angstrom": [[6.128, 8.933, 10.459], [10.257, 1.274, 9.145], [1.072, 6.496, 10.935], [5.177, 0.056, 6.767], [10.236, 8.836, 7.153], [8.065, 0.122, 8.466], [3.495, 3.036, 11.8], [1.593, -0.015, 10.335], [6.688, 1.364, 13.308], [1.141, 4.42, 7.547], [4.697, 5.555, 5.587], [1.929, 3.403, 11.608], [6.925, 1.857, 14.834], [2.021, 5.082, 5.182], [1.091, 3.98, 5.98], [1.842, 7.884, 11.355], [2.479, 9.391, 11.18], [6.965, 6.523, 6.73], [9.356, 10.397, 9.378], [4.882, 4.926, 9.4], [1.162, 6.368, 9.314], [5.476, 10.496, 8.33], [8.245, 6.801, 9.155], [4.266, 1.364, 6.368], [8.49, 2.088, 6.738], [3.159, 6.142, 5.712], [2.283, 10.496, 5.397], [5.111, 10.091, 9.88], [1.59, 5.036, 11.52], [1.6, 2.704, 10.108], [5.286, 6.371, 10.042], [9.384, 10.019, 6.357], [2.674, 8.983, 5.91], [4.204, 9.258, 6.488], [2.622, 1.268, 6.38], [8.585, 3.684, 6.394], [8.774, 4.814, 7.574], [2.877, 6.382, 7.3], [1.405, 1.258, 9.385], [6.706, 0.15, 6.161], [2.934, 7.616, 5.029], [1.292, 8.655, 6.742], [0.142, 0.39, 12.486], [8.154, 0.487, 6.888], [1.854, 2.555, 5.802], [8.879, 10.093, 10.83], [3.262, 4.787, 9.246], [3.731, 9.27, 10.143], [5.426, 3.677, 10.243], [9.471, 7.399, 6.96], [4.935, 2.546, 11.28], [7.084, 4.106, 5.803], [7.433, 6.94, 11.596], [9.085, 10.6, 12.349], [5.873, 10.47, 13.252], [5.212, 7.308, 12.582], [10.009, 3.853, 5.548], [5.543, 4.683, 7.95], [9.803, 7.561, 14.645], [9.999, 6.668, 11.246], [8.566, 6.187, 10.648], [0.003, 5.048, 14.96], [9.285, 6.088, 14.951], [2.164, 1.002, 7.94], [5.944, 7.443, 11.096], [2.068, 5.464, 8.363], [2.862, 10.051, 12.621], [4.984, 1.049, 10.614], [5.932, 2.578, 12.529], [8.352, 6.4, 7.593], [6.032, 5.204, 6.477], [10.206, 9.215, 8.734], [9.466, 4.109, 22.17], [1.96, 10.97, 21.551], [9.924, 2.519, 20.201], [6.798, 3.436, 17.1], [5.767, 6.166, 15.695], [2.337, 5.928, 19.959], [3.403, 9.37, 22.0], [10.033, 0.894, 18.07], [1.664, 2.39, 15.434], [8.54, 9.891, 18.475], [10.045, 9.453, 23.815], [3.814, 9.94, 18.072], [1.991, 2.375, 23.476], [3.172, 2.333, 21.813], [6.131, 7.977, 19.842], [5.071, 6.501, 20.949], [4.159, 10.128, 14.294], [4.22, 4.152, 21.966], [8.778, 2.19, 21.965], [0.673, 0.943, 19.903], [4.274, 3.844, 16.659], [6.902, 5.526, 22.71], [6.09, 11.173, 20.755], [2.059, 2.613, 20.053], [9.857, 7.803, 21.929], [7.304, 8.516, 23.741], [6.028, 7.39, 22.79], [5.222, 7.129, 18.084], [9.971, 10.945, 21.675], [1.596, 4.325, 21.676], [2.072, 9.421, 23.63], [6.916, 2.807, 21.164], [4.617, 9.284, 16.199], [0.718, 7.696, 23.39], [1.814, 7.585, 21.691], [4.689, 4.251, 19.183], [5.892, 4.508, 20.84], [4.142, 1.518, 14.608], [1.984, 5.8, 23.699], [3.476, 2.71, 18.454], [7.744, 9.679, 20.318], [7.466, 9.784, 16.715], [8.877, 9.197, 15.19], [0.412, 6.551, 18.315], [8.811, 6.013, 21.931], [7.56, 1.239, 18.874], [0.861, 4.512, 19.674], [9.424, 2.649, 16.075], [1.558, 7.828, 19.4], [3.115, 5.946, 21.991], [0.603, 4.158, 23.37], [6.984, 8.254, 14.79], [8.474, 9.313, 22.336], [9.987, 2.193, 23.658], [0.901, 10.134, 16.876], [9.68, 5.663, 20.224], [9.861, 8.902, 17.068], [7.471, 11.106, 22.334], [0.545, 3.694, 16.295], [10.007, 5.984, 23.711], [2.175, 11.249, 18.265], [5.488, 9.161, 21.553], [7.489, 7.504, 21.296], [4.482, 1.802, 20.023], [4.033, 7.536, 23.051], [4.399, 11.294, 22.238], [2.229, 10.193, 15.228], [1.776, 3.853, 17.942], [8.96, 6.173, 18.319], [10.299, 10.66, 15.188], [7.071, 5.356, 19.186], [0.779, 11.043, 23.264], [9.392, 3.533, 12.738], [6.541, 6.586, 13.87], [5.641, 5.087, 17.564], [5.6, 9.768, 18.992], [8.264, 4.637, 10.721], [8.529, 2.578, 17.821], [8.48, 6.127, 16.38], [0.244, 9.422, 19.519], [2.219, 8.69, 17.625], [6.213, 8.135, 16.626], [7.721, 7.868, 18.439], [9.689, 4.198, 18.123], [8.162, 1.437, 12.57], [3.251, 9.025, 19.965], [1.137, 2.7, 12.864], [1.278, 1.102, 13.957], [4.529, 1.287, 17.395], [5.397, 2.35, 15.928], [8.158, 5.559, 13.828], [8.493, 9.508, 13.3], [9.254, 3.07, 9.855]]}, "run_times": ["melt and quench of 2 cells with the learned potential PET-MAD, 64 runs (165 atoms): 2,189 to 5,012 s each on 4 vCPUs (AMD EPYC, Intel Xeon).", "r²SCAN relaxation, 127 runs (165 atoms): 136 to 1,533 s each on 16 vCPUs (AMD EPYC, Intel Xeon).", "HSE06 single point, 4 runs (165 atoms): 758 to 1,166 s each on 16 vCPUs (Intel Xeon)."]}